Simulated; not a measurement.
{"formula": "Ni25Si9", "space_group": "P-3", "property": "relaxed structure and formation energy", "method": {"name": "r²SCAN", "program": "dft", "known_error": "On alloys and other crystals with few anions or none in our tests, it missed measured formation enthalpies by 0.05 eV per atom and volumes by 1.5% on average. Its competing phases and elements may have used any of our builds. Put on one zero, their energies agreed within 0.13 meV per atom in nine of ten, but about one magnetic run in fifty ended in another state."}, "notes": ["A learned potential took the relaxation's first steps, and DFT finished it. No distortion of lower symmetry was looked for, except any that an order of spins or orbitals brings, so the crystal may be unstable against one.", "The hull is built from a list of measured and predicted phases of these elements, in the same method. Most of those were relaxed by a learned potential and then loosely by DFT, which in a few left the potential's cell as it was.", "In our tests the cohesive energies of 22 transition metals missed by 0.4 eV per atom on average, and a compound carries its elements' errors in proportion.", "The states at the Fermi level are averaged over about 0.1 eV.", "A label such as Ni1 counts that element's sites, in the structure's order.", "The formation energy is relative to ferromagnetic fcc Ni and diamond Si.", "Our list of phases has no other structure of this formula, so none was compared.", "The relaxed crystal is itself among the listed phases, one from the Materials Project."], "values": {"formation_energy_eV_per_atom": -0.441, "energy_above_hull_meV_per_atom": 12, "cohesive_energy_eV_per_atom": 5.1, "band_gap_eV": 0.0, "states_at_fermi_level_per_eV_per_atom": 0.56, "unenhanced_sommerfeld_coefficient_mJ_per_K2_per_mol_of_atoms": 1.32, "density_g_per_cm3": 7.9, "volume_Å3_per_atom": 10.64, "magnetic_order": "none", "dimensions_of_bonding": 3, "is_polar": false, "nearest_neighbours_Å": {"Ni–Si": 2.24, "Ni–Ni": 2.41}, "neighbours": {"Ni1": "8 Ni (6 at 2.41 and 2 at 2.43 Å) and 6 Si at 2.78 Å", "Ni2": "4 Si at 2.33 Å and 7 Ni (1 at 2.43, 3 at 2.50 and 3 at 2.68 Å)", "Ni3": "3 Si at 2.26 Å and 9 Ni (3 at 2.50, 3 at 2.54 and 3 at 2.60 Å) [distorted icosahedron]", "Ni4": "4 Si (3 at 2.39 and 1 at 2.49 Å) and 9 Ni (3 at 2.53, 3 at 2.55 and 3 at 2.62 Å)", "Ni5": "4 Si (2 at 2.25, 1 at 2.38 and 1 at 2.52 Å) and 8 Ni at 2.45 to 2.68 Å", "Ni6": "4 Si (3 at 2.24 to 2.41 and 1 at 2.75 Å) and 8 Ni at 2.41 to 2.65 Å", "Ni7": "3 Si (1 at 2.33, 1 at 2.34 and 1 at 2.41 Å) and 8 Ni at 2.45 to 2.63 Å", "Si1": "8 Ni (6 at 2.25 and 2 at 2.33 Å) [cube]", "Si2": "10 Ni at 2.25 to 2.52 Å", "Si3": "11 Ni (9 at 2.24 to 2.41 and 2 at 2.75 to 2.78 Å)"}, "shortest_distances_of_other_pairs_Å": {"Si–Si": 3.57}, "lowest_mixture_of_other_formulas": [{"formula": "Ni3Si", "space_group": "Pm-3m", "share_of_atoms": 0.824, "formation_energy_eV_per_atom": -0.437, "structure_is_from": "the Materials Project"}, {"formula": "Ni2Si", "space_group": "Pnma", "share_of_atoms": 0.176, "formation_energy_eV_per_atom": -0.529, "structure_is_from": "the Materials Project"}], "energy_above_that_mixture_meV_per_atom": 12}, "structure": {"cell": {"a": 6.621, "c": 9.528}, "sites": [["Ni", "1a", 0, 0, 0], ["Ni", "2c", 0, 0, 0.2553], ["Ni", "2d", "1/3", "2/3", 0.1102], ["Ni", "2d", "1/3", "2/3", 0.7365], ["Ni", "6g", 0.0449, 0.3429, 0.5747], ["Ni", "6g", 0.0657, 0.6863, 0.9328], ["Ni", "6g", 0.0718, 0.4, 0.3119], ["Si", "1b", 0, 0, 0.5], ["Si", "2d", "1/3", "2/3", 0.4752], ["Si", "6g", 0.0078, 0.6711, 0.1775]], "relaxed_in": "r²SCAN", "before_relaxation": {"source": "a calculated one from the Materials Project", "space_group": "P-3", "cell": {"a": 6.622, "c": 9.52}, "sites": [["Ni", "1a", 0, 0, 0], ["Ni", "2c", 0, 0, 0.2555], ["Ni", "2d", "1/3", "2/3", 0.1101], ["Ni", "2d", "1/3", "2/3", 0.7369], ["Ni", "6g", 0.045, 0.3431, 0.5748], ["Ni", "6g", 0.0645, 0.686, 0.9328], ["Ni", "6g", 0.072, 0.3999, 0.3119], ["Si", "1b", 0, 0, 0.5], ["Si", "2d", "1/3", "2/3", 0.4754], ["Si", "6g", 0.0076, 0.671, 0.1774]]}}, "notes_on_the_results": {"notes": ["No lower state came from starting with parallel spins."]}, "run_times": {"relaxation_and_ground_state": ["The learned potential PET-OMat, first guess at the structure, which DFT may not use (34 atoms): 12 s on 4 vCPUs (Intel Xeon).", "r²SCAN single point, 5 runs (34 atoms): from 23 s (81 k-points, light settings) to 1.9 min (81 k-points, spin-polarised, light settings) on 4 vCPUs, summing to 5.6 min.", "r²SCAN relaxation (34 atoms, 150 k-points, 5 steps): 4 s on one H100 GPU.", "r²SCAN single point with band energies (34 atoms, 150 k-points, bands at 116 k-points): 4.4 min on 4 vCPUs (Intel Xeon Platinum 8259CL).", "Together these used 41 vCPU-minutes and 4 s of an H100."]}}